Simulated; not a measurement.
{"formula": "Ni2FeO2(BO3)", "space_group": "Pbam", "property": "effective masses", "method": {"name": "r²SCAN+U without spin–orbit coupling or phonons, as the bare bands' conductivity masses, averaged over each edge's carriers at 300 K", "program": "The DFT code and BoltzTraP2 26.3.1", "known_error": "We have no test on magnets, whose masses depend strongly on the functional and the U."}, "notes": ["A carrier's mass is the harmonic mean over directions.", "The distance to the next band is the least at one k-point, among the states within 0.1 eV of the edge.", "A density-of-states mass is that of one band with both spins which would hold as many carriers.", "The moments are held in their order, which a real crystal may have lost at 300 K. Another order, even of nearly the same energy, can halve or double a heavy mass.", "Values are capped at 50 mₑ. A heavier mass is only rough, and the interpolation's noise can make it far too light.", "These masses can depend strongly on the U, and with the same U two codes differed by a quarter in one of our tests. Real carriers in such a crystal may hop as small polarons, which are left out.", "Coordinates of k are in the reciprocal axes of the conventional cell.", "The remaining notes are on the crystal's structure and ground state.", "In our tests on oxides, the gap in r²SCAN with a U missed measured ones by 0.5 eV on average, and was about as often too wide as too narrow.", "r²SCAN+U can choose the wrong magnetic order, or give one to a crystal that really has none."], "values": {"electron_mass_mₑ": 2.3, "electron_masses_by_direction_mₑ": {"along c": 0.79, "along b": "over 50", "along a": "over 50"}, "electron_density_of_states_mass_mₑ": 4.9, "effective_density_of_conduction_states_at_300_K_per_cm3": 2.7e+20, "conduction_bottom_at": "zone-boundary point k = (0.5, 0, 0)", "distance_to_the_next_conduction_band_of_its_spin_eV": 0.0, "distance_to_the_conduction_bottom_of_the_other_spin_eV": 1.49, "hole_mass_mₑ": 1.8, "hole_masses_by_direction_mₑ": {"along c": 0.72, "along a": 5.8, "along b": 7.0}, "hole_density_of_states_mass_mₑ": 2.3, "effective_density_of_valence_states_at_300_K_per_cm3": 9e+19, "valence_top_at": "near k = (0.26, 0, 0)", "distance_to_the_next_valence_band_of_its_spin_eV": 0.0, "distance_to_the_valence_top_of_the_other_spin_eV": 0.08}, "structure": {"cell": {"a": 9.234, "b": 12.253, "c": 3.001}, "sites": [["Ni", "2a", 0, 0, 0], ["Ni", "2d", 0, 0.5, 0.5], ["Ni", "4g", -0.0004, 0.2827, 0], ["Fe", "4h", 0.2385, 0.8857, 0.5], ["B", "4h", 0.2264, 0.14, 0.5], ["O", "4g", 0.1063, 0.8558, 0], ["O", "4g", 0.1168, 0.4235, 0], ["O", "4h", 0.1247, 0.641, 0.5], ["O", "4h", 0.1513, 0.2376, 0.5], ["O", "4h", 0.1502, 0.0426, 0.5]], "relaxed_in": "r²SCAN+U (U = 2.4 eV on Ni and 2.5 eV on Fe)", "starting_structure": "a measured one from the Crystallography Open Database"}, "ground_state": {"method": "r²SCAN+U", "program": "dft", "energy_above_hull_meV_per_atom": 0, "magnetic_order": "ferrimagnetic"}, "notes_on_the_results": {"notes": ["Electrons, whose edge lies at the zone-boundary point k = (0.5, 0, 0): 0.79 mₑ along c, 150 along b and 150 along a, with a harmonic mean of 2.34. Their density-of-states mass, that of one band with both spins which would hold as many carriers as all their valleys do, is 4.92 mₑ. Two bands of one spin meet at the edge. The other spin's edge lies about 1.49 eV higher."]}, "run_times": {"this_property": ["r²SCAN+U single point with band energies, 9 runs (36 atoms, 108 k-points, spin-polarised): from 23 s (bands at 2 k-points) to 2.5 min (bands at 162 k-points) on 16 vCPUs, summing to 11 min.", "BoltzTraP2, band interpolation and Boltzmann transport (36 atoms, 18 bands, 438 irreducible k-points): 18 s on 4 vCPUs (Intel Xeon).", "Together these used 3.1 vCPU-hours."]}}